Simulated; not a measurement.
{"formula": "MgCd2O3", "space_group": "P-3m1", "property": "lattice thermal conductivity", "of": {"temperature_K": 600}, "method": {"name": "the phonons' Boltzmann equation with three-phonon, four-phonon and isotope scattering, and wave-like tunnelling between branches, on forces from r²SCAN", "program": "The DFT code, phono3py 4.13 and FourPhonon 1.3, with our own scripts for the force constants", "known_error": "In our tests near 300 K, some in PBEsol, crystals that were too anharmonic for this method or had imaginary modes came out at 0.3 to 4 times the measured value."}, "notes": ["Mg and Cd are ordered here on sites with like surroundings, over which a real sample may mix them at random. The conductivity is the ordered model's. Scattering by disorder is left out, so the disordered alloy's may be several times lower, above all where it mixes unlike masses.", "Wavevectors q are in the reciprocal axes of the conventional cell.", "The remaining notes are on the crystal's structure and ground state.", "The gap of an oxide of Zn, Cd, In or tetravalent Sn in r²SCAN is often half the real one."], "caution": "Some of these results are doubtful; see the notes after them.", "values": {"conductivity_W_per_m_K": null}, "structure": {"cell": {"a": 3.197, "c": 8.001}, "sites": [["Mg", "1a", 0, 0, 0], ["Cd", "2d", "1/3", "2/3", 0.3234], ["O", "1b", 0, 0, 0.5], ["O", "2d", "1/3", "2/3", 0.858]], "relaxed_in": "r²SCAN", "starting_structure": "a calculated one from the Open Quantum Materials Database"}, "ground_state": {"method": "r²SCAN", "program": "dft", "energy_above_hull_meV_per_atom": 52, "magnetic_order": "none"}, "notes_on_the_results": {"notes": ["The conductivity isn't settled, since at 600 K the calculated widths of its phonons are on average 8.3% of their frequencies, and we trust this perturbation theory only up to 8%. The fitted force constants give no imaginary phonon.", "The solution itself came to 3.11 W/(m K), as a mean over directions. That and the figures below may be far off, and count as no values. In our tests, crystals that were too anharmonic mostly came out at 0.4 to 0.9 times their measured conductivities, but CuI at 4 times. The force constants were fitted to the forces in 124 randomly displaced supercells, with Born charges found by perturbation theory with r²SCAN.", "By direction, the solution came to 3.22 W/(m K) in the plane of a and b, and 2.89 along c.", "The heat capacity is 3.36 MJ/(m³ K). In displacements as large as classical thermal motion's, the cubic forces are 27% of the harmonic ones. The strongest bonds set that figure, which says little of a loosely held atom. Over all the modes, most of which carry little heat, the phonons' widths are on average 8.3% of their frequencies. Four-phonon collisions make 14% of the scattering of those that carry the heat.", "Half of the heat is carried by phonons below 78 cm⁻¹, and nine tenths below 282, in a spectrum that reaches 571. Half is carried by free paths of over 6.9 nm, in modes that hold 1.6% of the heat capacity. Half is carried by phonons that are faster than 2.6 km/s, and half by those that live longer than 2.9 ps. These medians follow whichever modes still carry the heat, so more scattering can raise them.", "By frequency, in steps of 50 cm⁻¹ from zero, the shares of the heat are 28, 34, 18, 4, 4, 4 and 5%, with 4% above 350. By branch, counted from the lowest at each wavevector, the first 6 carry 18, 26, 22, 7, 7 and 2%, and the other 12 together 18%.", "These are the 8 modes with the largest shares of the heat on this mesh of 2,023 wavevectors, each with its number of equivalent wavevectors, its frequency, speed and lifetime, and their joint share: branch 3 at q = (0, 0, 1/7), ×2, 37 cm⁻¹, 6.1 km/s, 38 ps, 5.4%; branch 3 at q = (1/17, 0, 0), ×6, 41 cm⁻¹, 5.5 km/s, 8.8 ps, 3.5%; branch 2 at q = (1/17, 0, 1/7), ×6, 29 cm⁻¹, 3.0 km/s, 32 ps, 3.1%; branch 1 at q = (1/17, 0, 1/7), ×6, 28 cm⁻¹, 2.9 km/s, 31 ps, 2.7%; branch 3 at q = (0, 1/17, 1/7), ×6, 53 cm⁻¹, 5.5 km/s, 8.2 ps, 2.6%; branch 2 at q = (0, 1/17, 1/7), ×6, 29 cm⁻¹, 3.1 km/s, 16 ps, 1.6%; branch 2 at q = (0, 1/17, 2/7), ×6, 43 cm⁻¹, 3.0 km/s, 21 ps, 1.6%; branch 2 at q = (1/17, 0, 0), ×6, 22 cm⁻¹, 3.0 km/s, 12 ps, 1.4%. The modes nearest Γ also stand for the longer waves that the mesh misses, so their shares, and those of the lowest frequencies, depend on the mesh.", "It would be 15% higher without four-phonon scattering, 1% higher with one isotope of each element, and 1% lower by relaxation times, which treat every collision as resisting the flow. Tunnelling between modes gives 17% of it, or 0.53 W/(m K), which is left out of the shares of the heat above. Our own correction for the longest sound waves, which phono3py's mesh samples poorly, gives 8% of the conductivity. In grains of 100 nm, whose walls scatter every phonon, it is 2.65 W/(m K), or 85% as much. That includes 0.53 W/(m K) of tunnelling, which was calculated again with the walls' scattering added to the modes' widths. Of the heat in those grains, tunnelling aside, half is carried below 92 cm⁻¹ and nine tenths below 299, and the lowest three branches carry 60%. With tunnelling, the conductivity within such a grain is 2.88 W/(m K) along a, 2.88 along b and 2.19 along c. Tunnelling isn't calculated again for the mean values without four-phonon scattering and with one isotope of each element, but is held at 0.53 W/(m K).", "By the fitted force constants, the lowest optical mode at Γ is 97 cm⁻¹, moving the atoms mostly perpendicular to c, with 98% of its kinetic energy on Cd; and the lowest mode of the waves that double the cell, at A, is 55 cm⁻¹, moving the atoms mostly perpendicular to c, with 91% of its kinetic energy on Cd. A mode can be low because its atoms are heavy, so these shares needn't show which atom is held most loosely.", "At 600 K its phonons are strongly damped. Heat then also shifts their frequencies, which is left out, and can change the value by a third or more.", "A separate calculation of its harmonic spectrum, by frozen waves, found no imaginary mode at its own wavevectors."]}, "run_times": {"this_property": ["Drawing of randomly displaced supercells: 1 s on 4 vCPUs (Intel Xeon).", "r²SCAN single point, 126 runs: from 7 s (18 atoms, 20 k-points) to 27 s (30 atoms, 20 k-points) on 4 vCPUs (AMD EPYC), summing to 31 min.", "r²SCAN single point, 2 runs (30 atoms, 45 k-points): 12 s each on 16 vCPUs (AMD EPYC).", "r²SCAN DFPT permittivity and Born charges with their ground state (6 atoms, 400 k-points, further k-points of its own for the field's response): 17 s on 16 vCPUs (AMD EPYC).", "phono3py and FourPhonon, phonon Boltzmann transport with three-phonon scattering and randomly sampled four-phonon processes, after a fit of force constants to given forces (6 atoms, 2,023 three-phonon q-points): 2.6 min on 16 vCPUs (AMD EPYC).", "Together these used 2.9 vCPU-hours."]}}